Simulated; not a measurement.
{"material": "amorphous Zn₅₀Al₃₄Ga₁₆ oxide", "family": "amorphous oxide semiconductors", "design": {"base": "Zn", "second": "Ga", "second_percent": 16, "third": "Al", "third_percent": 34, "fourth": null, "fourth_percent": 0}, "nominal_atomic_percent": {"Al": 15.11, "Ga": 7.11, "O": 55.56, "Zn": 22.22}, "method": "One cell of this glass, which learned potentials quenched from the melt and DFT then relaxed. One cell's values scatter about the glass's. Springs kept the hot anions from pairing. So fast a quench leaves more disorder than a real glass has, and the composition may really crystallise or unmix. VASP then calculated the cells in r²SCAN+rVV10 at one k-point, without spin. A cell counts as relaxed if no force is over 0.15 eV/Å. A learned potential proposes how the ions follow a strain or a field, and directions in which it slides are pinned. That can leave one cell's modulus a fifth too high. The moduli are Voigt's averages, an upper bound. Neighbours are counted within 1.32 times the cation's usual distance to its three nearest anions, and their means are over the cations. The mean bond length averages each kind of bond's median. The formation energy is from the elements' crystals and molecules, whose runs had their own cutoff and k-meshes, with no correction. The electrons' responses are plain r²SCAN's. The spectrum is of independent electrons on a finer mesh, with the empty bands raised by HSE06's shift. Tauc's line is fitted where α is 30,000 to 200,000 per cm, and no gap is given where it ends well below the cells' lowest transitions. The index is at 633 nm, from ε∞ in a finite field, with that spectrum's dispersion.", "check_against_measurements": {"summary": "Against measurements on dense films and bulk glasses of oxides and oxynitrides, this method's mean error, and its root-mean-square error in a change, were: density 1% low and 5% (45 cases); Young's modulus 18% low and 21% (29 cases); index 1% high and 3% (34 cases); dielectric constant κ 3% low and 37% (76 cases); Tauc gap 13% low and 23% (31 cases, and 1 with no value). Over amorphous materials of all sorts, they were 1% high and 2% for 50 bond lengths, and 1% high and 13% for 53 coordination numbers. No formation energy or thermal conductivity was compared.", "properties": {"density": {"bar": "met", "least_change_taken_as_resolved": "12%"}, "Young's modulus": {"bar": "missed, with an error in a change of 21% (23% among films), against a bar of 11% and 64% for predicting no change", "least_change_taken_as_resolved": "26%"}, "refractive index": {"bar": "missed, with an error in a change of 4.1% among films, against a bar of 3.5% and 19% for predicting no change", "least_change_taken_as_resolved": "7%"}, "dielectric constant κ": {"bar": "missed, with an error in a change of 37% (45% among films), against a bar of 15% and 90% for predicting no change", "least_change_taken_as_resolved": "57%"}, "mean bond length": {"bar": "missed, with an error in a change of 2.7% among films, against a bar of 2% and 22% for predicting no change", "least_change_taken_as_resolved": "4%"}, "mean coordination number": {"bar": "missed, with an error in a change of 13% (15% among films), against a bar of 10% and 69% for predicting no change", "least_change_taken_as_resolved": "17%"}}}, "atoms_in_the_cell": {"Al": 15, "Ga": 7, "O": 55, "Zn": 22}, "density_g_per_cm3": 4.607, "mean_coordination": 4.227, "mean_bond_length_angstrom": 1.896, "formation_energy_ev_per_atom": -2.252, "static_dielectric_constant": 10.055, "refractive_index": 1.847, "electronic_dielectric_constant": 3.313, "hse06_gap_between_levels_at_gamma_ev": 3.5, "failures": ["It gave no elastic constants. They came out unstable, which this method's noise can cause."], "structure_from_the_learned_potential": {"cubic_cell_side_angstrom": 10.554, "positions_angstrom": {"Al": [[0.733, 1.448, 1.154], [3.326, 3.82, 8.229], [10.295, 1.592, 8.763], [9.713, 6.438, 10.129], [0.907, 7.451, 7.588], [1.775, 5.622, 10.141], [0.048, 5.474, 5.154], [8.172, 0.857, 0.527], [7.071, 9.12, 1.588], [0.132, 4.538, 7.997], [2.71, 0.915, 9.418], [7.324, 6.399, 0.852], [9.338, 5.457, 2.817], [7.434, 5.329, 5.267], [7.547, 0.224, 4.86]], "Ga": [[3.368, 8.404, 8.678], [10.017, 10.165, 6.059], [8.839, 2.342, 2.957], [7.93, 3.835, 9.429], [2.456, 9.468, 2.703], [4.186, 4.347, 5.051], [6.418, 3.005, 6.709]], "O": [[2.109, 7.941, 1.745], [9.98, 8.147, 10.299], [6.826, 6.57, 6.359], [3.907, 0.111, 2.835], [3.928, 1.487, 10.534], [2.568, 8.224, 6.984], [6.53, 0.066, 0.731], [4.007, 4.832, 6.897], [9.614, 3.28, 8.714], [8.696, 6.704, 1.849], [7.457, 1.298, 3.515], [0.628, 10.005, 4.624], [2.35, 9.748, 9.561], [2.957, 5.306, 0.864], [7.554, 9.043, 7.965], [10.234, 2.337, 4.105], [8.467, 0.903, 6.264], [5.886, 5.603, 1.45], [3.533, 5.826, 3.987], [7.864, 3.712, 5.835], [4.721, 9.664, 8.408], [0.292, 5.485, 0.446], [8.644, 9.901, 1.738], [6.619, 4.188, 8.166], [4.354, 3.968, 9.647], [10.205, 6.195, 8.341], [5.183, 2.783, 5.391], [9.541, 1.771, 1.306], [10.438, 8.921, 7.37], [1.039, 10.378, 1.831], [1.932, 7.144, 9.191], [3.351, 0.592, 5.665], [1.042, 1.459, 9.941], [7.281, 2.451, 10.452], [1.749, 2.683, 1.795], [0.532, 5.24, 3.405], [0.145, 4.144, 6.301], [2.646, 3.17, 4.827], [3.183, 8.573, 4.221], [8.624, 9.335, 4.885], [8.276, 4.048, 2.569], [4.78, 7.017, 9.039], [1.746, 4.455, 8.747], [6.081, 8.375, 2.869], [6.896, 7.978, 0.258], [3.01, 2.075, 8.04], [8.969, 5.86, 4.574], [6.039, 1.558, 7.82], [8.134, 5.557, 10.07], [4.799, 2.755, 2.397], [6.01, 5.11, 4.224], [6.074, 10.022, 5.485], [0.321, 1.244, 7.099], [0.973, 6.656, 5.963], [8.969, 0.551, 9.397]], "Zn": [[5.482, 2.318, 9.601], [5.603, 5.85, 7.689], [2.05, 1.925, 6.298], [2.137, 6.148, 2.461], [2.794, 6.995, 5.361], [1.258, 3.28, 3.513], [9.972, 9.779, 3.079], [2.24, 9.612, 5.643], [1.173, 8.76, 0.232], [4.003, 1.749, 4.083], [3.425, 3.286, 1.025], [4.946, 9.438, 4.041], [4.647, 5.74, 10.502], [6.295, 3.904, 2.608], [7.53, 0.415, 7.967], [4.795, 0.264, 6.885], [6.105, 8.594, 9.196], [7.381, 8.359, 6.118], [5.28, 6.617, 3.158], [9.51, 2.605, 5.888], [5.038, 0.963, 1.507], [9.231, 9.066, 8.898]]}}, "structure_relaxed_by_dft": {"cubic_cell_side_angstrom": 10.499, "positions_angstrom": {"Al": [[0.7, 1.465, 1.106], [3.312, 3.814, 8.189], [10.228, 1.568, 8.677], [9.651, 6.423, 10.097], [0.928, 7.392, 7.592], [1.743, 5.569, 10.138], [0.053, 5.46, 5.127], [8.088, 0.865, 0.496], [6.992, 9.09, 1.54], [0.131, 4.508, 7.952], [2.689, 0.901, 9.359], [7.278, 6.375, 0.871], [9.334, 5.465, 2.766], [7.413, 5.327, 5.21], [7.537, 0.27, 4.783]], "Ga": [[3.368, 8.342, 8.721], [10.075, 10.123, 5.943], [8.811, 2.349, 2.9], [7.877, 3.827, 9.381], [2.235, 9.453, 2.968], [4.185, 4.293, 5.004], [6.409, 3.008, 6.67]], "O": [[1.865, 7.935, 1.958], [9.937, 8.126, 10.232], [6.787, 6.573, 6.281], [3.782, 0.091, 2.882], [3.878, 1.482, 10.488], [2.608, 8.096, 7.028], [6.426, 0.071, 0.678], [3.971, 4.825, 6.846], [9.548, 3.247, 8.631], [8.66, 6.732, 1.838], [7.384, 1.347, 3.449], [0.81, 9.834, 4.498], [2.331, 9.686, 9.558], [2.947, 5.317, 0.896], [7.543, 8.985, 7.867], [10.202, 2.201, 4.065], [8.437, 0.915, 6.197], [5.854, 5.562, 1.464], [3.513, 5.75, 3.952], [7.852, 3.718, 5.782], [4.69, 9.651, 8.384], [0.246, 5.428, 0.483], [8.548, 9.89, 1.661], [6.587, 4.214, 8.101], [4.331, 3.953, 9.609], [10.148, 6.16, 8.31], [5.175, 2.728, 5.357], [9.464, 1.806, 1.231], [10.444, 8.883, 7.288], [0.956, 10.363, 1.808], [1.911, 7.086, 9.212], [3.343, 0.576, 5.667], [1.024, 1.45, 9.847], [7.219, 2.457, 10.414], [1.719, 2.696, 1.743], [0.533, 5.177, 3.403], [0.162, 4.113, 6.253], [2.632, 3.132, 4.794], [3.254, 8.448, 4.307], [8.683, 9.363, 4.743], [8.259, 4.067, 2.551], [4.77, 6.993, 9.011], [1.726, 4.42, 8.726], [6.049, 8.324, 2.837], [6.849, 7.931, 0.232], [3.006, 2.07, 7.996], [8.939, 5.883, 4.53], [6.027, 1.57, 7.793], [8.081, 5.54, 10.033], [4.759, 2.721, 2.388], [5.979, 5.067, 4.206], [6.103, 9.966, 5.432], [0.341, 1.202, 7.019], [0.992, 6.606, 5.963], [8.902, 0.547, 9.319]], "Zn": [[5.438, 2.275, 9.58], [5.574, 5.871, 7.624], [2.054, 1.93, 6.259], [2.12, 6.128, 2.504], [2.842, 6.868, 5.409], [1.251, 3.233, 3.481], [9.875, 9.667, 2.988], [2.348, 9.49, 5.758], [1.138, 8.779, 0.345], [3.974, 1.713, 4.058], [3.412, 3.289, 1.017], [4.922, 9.381, 4.013], [4.635, 5.712, 10.459], [6.269, 3.85, 2.605], [7.498, 0.406, 7.882], [4.806, 0.289, 6.854], [6.099, 8.588, 9.123], [7.367, 8.346, 6.014], [5.214, 6.576, 3.145], [9.473, 2.597, 5.829], [4.913, 0.888, 1.517], [9.215, 9.03, 8.81]]}}, "run_times": ["melt and quench on the learned potential PET-MAD-S 1.6 (with VASP's single points, to correct its pressure), 6 runs (99 atoms): 2,118 to 3,341 s each on 16 vCPUs (AMD EPYC, Intel Xeon).", "r²SCAN+rVV10 relaxation in VASP, 6 runs (99 atoms): 461 to 2,356 s each on 16 vCPUs (AMD EPYC, Intel Xeon).", "r²SCAN response to a field in VASP, 4 runs (99 atoms): 1,636 to 2,398 s each on 16 vCPUs (AMD EPYC).", "r²SCAN+rVV10 force constants in VASP, 4 runs (99 atoms): 1,288 to 1,341 s each on 16 vCPUs (AMD EPYC, Intel Xeon).", "r²SCAN+rVV10 elastic constants in VASP, with no result: 1,596 s on 16 vCPUs (Intel Xeon).", "HSE06 levels in VASP, 4 runs (99 atoms): 215 to 334 s each on 16 vCPUs (AMD EPYC, Intel Xeon).", "r²SCAN optical spectrum in VASP, 4 runs (99 atoms): 1,592 to 1,666 s each on 16 vCPUs (AMD EPYC).", "r²SCAN+rVV10 elastic constants in VASP, 5 runs (99 atoms): 1,778 to 2,843 s each on 16 vCPUs (AMD EPYC, Intel Xeon)."]}